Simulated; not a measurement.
{"formula": "VN", "space_group": "I4_1md", "property": "infrared spectrum", "method": {"name": "r²SCAN, from the harmonic vibrations at Γ and the Born charges", "program": "dft", "known_error": "In our tests of r²SCAN on 200 measured infrared and Raman lines of 41 crystals, half of the frequencies were within 1.6% and nine in ten within 7%, soft ones worst, but no intensity was compared with a measurement."}, "notes": ["Only a few kinds of bond are examined in naming a mode's motion, so it may also stretch others.", "The lines are at their harmonic, transverse frequencies. Stability away from Γ wasn't calculated. Intensities are areas, averaged over directions and for a mole of the formula as it's written. A relative one has the largest as 100, and is null where symmetry forbids the line. Brackets give the direction of the field that is absorbed. Only the main shares of the kinetic energy are given."], "caution": "The crystal's structure or ground state is in some doubt; see the notes after the results.", "values": {"infrared_active_lines": 4, "strongest_line_cm-1": null}, "structure": {"cell": {"a": 2.672, "c": 9.495}, "sites": [["V", "4a", 0, 0, 0], ["N", "4a", 0, 0, 0.4177]], "relaxed_in": "r²SCAN", "starting_structure": "a guess, made by putting other elements into a known structure and scaling its cell"}, "ground_state": {"method": "r²SCAN", "program": "dft", "energy_above_hull_meV_per_atom": 26, "magnetic_order": "none"}, "repeats": [{"of": "the infrared spectrum", "report": ["Where the record gives no value, any figure that this repeat has for it isn't a value either.", "The lines weren't repeated. In r²SCAN the gap is only 0.10 eV, under our limit of 0.1 eV, below which the response to a field may not be converged."]}], "notes_on_the_results": {"notes": ["In r²SCAN the gap is only 0.10 eV, just under our limit of 0.1 eV, below which the response to a field may not be converged. So the spectrum's numbers are only as calculated, and none but the number of lines counts as a value.", "By symmetry, the optical modes are 2B1, seen in Raman spectra alone; and A1 + 3E, seen in both Raman and infrared spectra.", "The Born charges, as means over directions and each element's atoms, are 1.89 for V and −1.89 for N. A line's dipole needn't follow from the mean Born charges, since their principal values run from 0.41 to 3.60 for V and from −3.68 to −0.41 for N.", "The remaining notes are on the crystal's structure and ground state.", "The crystal lies 26 meV per atom above another structure of this formula, one from the Materials Project in space group P-6m2.", "In r²SCAN, a gap as narrow as this crystal's is often half the real one, or less."]}, "run_times": {"this_property": ["r²SCAN DFPT Γ-point phonons, permittivity and Born charges with their ground state (4 atoms, 1,125 k-points, further k-points of its own for the field's response): 20 s on 16 vCPUs (AMD EPYC)."]}}